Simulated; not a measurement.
{"formula": "Ag2Se2O7", "space_group": "P2_1/c", "property": "orbital make-up of the electronic states", "method": {"name": "r²SCAN, with Löwdin's projections of the states", "program": "our DFT code", "known_error": "In our tests on 61 crystals, our DFT code and VASP agreed within 0.05 eV on a centre and 1 point on a share nine times in ten, but another choice of orbitals often changes a share by 10 to 60% of itself, and typically moves a centre by 0.1 eV, or by 0.3 for an early metal's d and 0.7 for a metal's p."}, "notes": ["Our DFT code projects the states on free atoms' orbitals, made orthogonal by Löwdin's method, and our own script averages over energy, so counts and shares are approximate.", "A shell's centre is the mean energy of the middle 80% of its filled states, over all its element's atoms, and its marks are the means around their 10% and 90% points. Its count includes its share of the bonds, so a formally empty shell has one too.", "What a shell has below the lowest energy that is counted, as in the 2s bands of N, O and F, is left out, so its count can be short.", "Energies are from the valence-band top, and states are counted down to −12 eV. A shell may have gaps between its marks, so its centre is a mean and needn't be a level. Weight in a distant band can pull a mark far out, and the centre too.", "The shares of the highest filled and the lowest empty state are means over any states that are degenerate with them. Those within 0.3 eV can differ, since a flatter band nearby can outweigh that state.", "These states are calculated without spin–orbit coupling, which would split Se 4p.", "The remaining notes are on the crystal's structure and ground state.", "r²SCAN puts Cu's and Ag's filled d levels too high, so such a compound's gap is typically 0.8 to 1.5 eV too narrow, and can close."], "caution": "Some of these results are doubtful; see the notes after them.", "structure": {"cell": {"a": 4.989, "b": 11.479, "c": 5.821, "beta": 95.05}, "sites": [["Ag", "4e", 0.4029, 0.1489, 0.6126], ["Se", "4e", 0.1289, 0.6151, 0.3384], ["O", "2a", 0, 0, 0], ["O", "4e", 0.1354, 0.1902, 0.2546], ["O", "4e", 0.2762, 0.5491, 0.1354], ["O", "4e", 0.3373, 0.6837, 0.5229]], "relaxed_in": "r²SCAN", "starting_structure": "a calculated one from the Alexandria database"}, "values": {"filled_shells": {"Ag 4d": {"electrons_per_atom": 9.9, "centre_eV": -1.29, "lower_mark_eV": -3.1, "upper_mark_eV": -0.4}, "Se 4p": {"electrons_per_atom": 1.4, "centre_eV": -6.7, "lower_mark_eV": -8.5, "upper_mark_eV": -3.5}, "O 2p": {"electrons_per_atom": 4.8, "centre_eV": -3.92, "lower_mark_eV": -7.3, "upper_mark_eV": -1.7}}, "shares_within_0.3_eV_of_the_valence_band_top_percent": {"Ag 4d": 66, "O 2p": 31, "Se 4p": 1, "the rest": 2}, "shares_within_0.3_eV_of_the_conduction_band_bottom_percent": {"O 2p": 29, "Se 4p": 3, "Ag 4d": 2, "the rest": 65}, "shares_of_the_highest_filled_state_percent": {"Ag 4d": 63, "O 2p": 36, "the rest": 1}, "shares_of_the_lowest_empty_state_percent": {"O 2p": 26, "Ag 4d": 2, "Se 4p": 2, "the rest": 70}}, "ground_state": {"method": "r²SCAN", "program": "our DFT code", "energy_above_hull_meV_per_atom": 57, "magnetic_order": "none"}, "notes_on_the_results": {"notes": ["The rest of the states lies in shells that aren't named, such as most elements' outer s, or in no orbital, as between the atoms. At the conduction-band bottom it is so large that the named shells are a poor description. Most metals' empty p shells aren't projected on, so their neighbours' counts and shares take in part of that weight.", "The remaining notes are on the crystal's structure and ground state.", "Another structure of this formula, one built by analogy with a form of Ag₂S₂O₇, in space group P-1, lies 37 meV per atom below the crystal."]}, "run_times": {"this_property": ["Our DFT code, r²SCAN single point with density of states (22 atoms, 90 k-points, 550-point k-mesh for the density of states): 85 s on 16 vCPUs (Intel Xeon)."]}}